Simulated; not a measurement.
{"formula": "MgZrO3", "space_group": "R3c", "property": "surface energy and band edges", "of": {"face": "(1 1 -2 0)", "termination": "O, with 2 O at 0.25 Å beneath it as cut"}, "method": {"name": "r²SCAN on a slab, with HSE06 for the band edges that are marked so", "program": "dft", "known_error": "In our tests on ten faces, ionisation energies were on average 0.4 eV off in HSE06 and 0.8 in r²SCAN, and up to 1.1 and 1.7 too low (MgO), and seven faces' affinities 0.3 and 0.4 eV off on average, and up to 0.9 and 1.2; the surface energy is untested."}, "notes": ["The band edges are the crystal's own, and leave out the face's states in the gap.", "The cut breaks 9.2 Mg–O (2.05 to 2.19 Å) and 9.2 Zr–O (2.04 to 2.20 Å) bonds per nm², for the two new faces together.", "The slab is bare and stoichiometric. A learned potential (PET-OMat) chose its cut and starting positions, from which r²SCAN relaxed it, with its middle held. A reconstruction may have been missed.", "The remaining notes are on the crystal's structure and ground state.", "The gap in r²SCAN is typically 20 to 30% too narrow, by our tests."], "caution": "The crystal's structure or ground state is in some doubt; see the notes after the results.", "values": {"surface_energy_J_per_m2": 1.7, "ionisation_energy_eV": 7.58, "electron_affinity_eV": 2.26, "ionisation_energy_hse06_eV": 8.34, "electron_affinity_hse06_eV": 1.88, "gap_at_face_eV": 4.37, "filled_surface_states_above_valence_top_eV": 0.74, "empty_surface_states_below_conduction_bottom_eV": 0.21, "tensile_surface_stress_averaged_over_directions_N_per_m": 0.5, "outer_atoms_move_out_from_slab_middle_A": {"O": -0.1}}, "structure": {"cell": {"a": 5.288, "c": 14.237}, "sites": [["Mg", "6a", 0, 0, 0], ["Zr", "6a", 0, 0, 0.2119], ["O", "18b", 0.0326, 0.3642, 0.2724]], "relaxed_in": "r²SCAN", "starting_structure": "a calculated one from the Alexandria database", "slab": {"atoms": 60, "thickness_A": 15.9, "surface_cell": {"a": 5.64, "b": 7.73, "gamma": 84.9}}}, "ground_state": {"method": "r²SCAN", "program": "dft", "energy_above_hull_meV_per_atom": 48, "magnetic_order": "none"}, "notes_on_the_results": {"notes": ["Another cut of this face gives 1.69 J/m².", "The remaining notes are on the crystal's structure and ground state.", "Learned potentials relaxed some other structures of this formula and put them higher, and DFT didn't calculate them, so one may still be lower."]}, "run_times": {"this_property": ["The learned potential PET-OMat, first guess at the structure, which DFT may not use (10 atoms): 12 s on 4 vCPUs (AMD EPYC).", "The learned potential PET-OMat, screening and relaxations of candidate slabs, 5 runs (at most 128 atoms): from 67 s (1 face) to 6.2 min (13 faces) on 16 vCPUs, summing to 13 min.", "r²SCAN relaxation in a fixed cell, 2 runs (9 k-points, cell with vacuum): 2.8 min (40 atoms, 6 steps) and 4.4 min (60 atoms, 7 steps) on 4 vCPUs.", "r²SCAN relaxation in a fixed cell (40 atoms, 9 k-points, cell with vacuum, 5 steps): 4 s on one H100 GPU.", "r²SCAN single point, 10 runs: from 6 s (10 atoms, 96 k-points) to 4.8 min (20 atoms, 1,008 k-points) on 4 vCPUs, summing to 17 min.", "r²SCAN single point, 2 runs (cell with vacuum): 23 s (50 atoms, 16 k-points) and 4.9 min (120 atoms, 42 k-points) on 16 vCPUs (AMD EPYC).", "r²SCAN single point with band energies (60 atoms, 12 k-points, bands at 29 k-points, cell with vacuum): 5 s on one H100 GPU.", "r²SCAN single point with band energies (10 atoms, 4×4×4 k-mesh, bands at 1 k-point): 4 s on 4 vCPUs (AMD EPYC).", "HSE06 single point with band energies (10 atoms, 4×4×4 k-mesh, bands at 5 k-points): 12 s on 16 vCPUs (AMD EPYC).", "r²SCAN single point, 5 runs: from 10 s (10 atoms, 96 k-points) to 22 s (40 atoms, 6 k-points, cell with vacuum) on 4 vCPUs (AMD EPYC), summing to 83 s.", "r²SCAN single point, 10 runs: from 24 s (50 atoms, 16 k-points, cell with vacuum) to 5.1 min (100 atoms, 60 k-points, cell with vacuum) on 16 vCPUs (AMD EPYC), summing to 13 min.", "HSE06 single point, 2 runs (40 atoms, 6 k-points, cell with vacuum): 49 to 65 s each on 16 vCPUs (AMD EPYC).", "r²SCAN relaxation in a fixed cell (60 atoms, 9 k-points, cell with vacuum, 5 steps): 25 s on 16 vCPUs (AMD EPYC).", "r²SCAN single point with band energies (60 atoms, 12 k-points, bands at 29 k-points, cell with vacuum): 58 s on 16 vCPUs (AMD EPYC).", "Together these used 11 vCPU-hours and 8 s of an H100.", "These runs were for 7 cuts of its faces together."]}}